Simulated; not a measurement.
{"step": "MoOCl4* + SiI3* → MoOCl3* + SiClI3*", "face": "Mo₅Si₃(110)", "about": "Part of a network of reactions for the thermal atomic layer deposition of Mo5Si3 on itself. The slab was cut from the crystal at rev-vdW-DF2's lattice (a = 9.661, c = 4.905 Å), and is 6.8 Å thick, with its lowest 39% of atoms held and Si outermost. In rev-vdW-DF2 it had the lowest surface energy of 18 endings of 3 low-index faces that aren't polar, each in its smallest cell, at chemical potentials midway between those of the film's equilibria with its two neighbouring solids. In rev-vdW-DF2's tests of this slab with Cl, CO and an adatom, a finer k-mesh than the energies' moved an energy of adsorption by up to 0.01 eV (0.7%), a wider cell (where the site was the same) by 0.010 eV (0.5%), and more held layers by 0.11 eV (5.8%), where the percentages are of those energies' mean size.", "method": "Plane-wave PAW DFT in our DFT code. rev-vdW-DF2 made the structures and vibrations, from starts that learned potentials proposed, and r²SCAN+rVV10, optB88-vdW and RPBE are single points on those structures. optB88-vdW is close kin to rev-vdW-DF2, so their agreement shows little, and RPBE has no dispersion, so it binds large fragments too weakly. A star marks what is adsorbed. Each fragment is alone in its cell on a clean face, where a film that grows is crowded and rough. Energies are electronic, with no zero-point energy unless they say so. The slab is Mo50Si40, with its lowest 35 atoms held, in a cell of 1.68 nm² by 25 Å, with a dipole correction. Its k-mesh is 2×2 shifted for structures and 3×3 shifted for energies, which are extrapolated from a Gaussian smearing of 0.2 eV. Each energy had a search for lower electronic states. rev-vdW-DF2's also tested for a magnet, and the other methods have spin only where it found one. Wavenumbers are with the slab held still, so by the reduced mass the stretch of a bond to one of its atoms is too low, by up to about half where that atom is much the lighter. Reactants and products are each at their lowest found, and apart, from runs that aren't among those timed here. For a metal complex that any cycle doses, a whole silane, H2, O2, O3 and N2O, that is only among the forms in which it lands from the gas. Atoms count as bonded within 1.22 times the sum of their covalent radii plus 0.1 Å, and hollows of different stacking aren't told apart.", "search": "The learned potential PET-MAD began 108 scans and 240 guesses with the bonds half made, and refined the lowest, which it also tried at 72 other places. Another learned potential climbed from 32 copies of the lowest tops. DFT tried 3 of the lowest paths, and a lower one may exist. Moves between sites and conformers are taken to be faster than the step. One calculator jumped between all these structures, which is the likely cause of any warning on its trajectory's energy. This is a second and harder search, whose top is given in place of the first one's.", "known_errors": ["Against 15 barriers of small molecules on Ru, Rh, Ir and NiAl, derived from measurements (three are those of functionals that match molecular beams, one of them RPBE), the mean absolute error was 0.41 eV (46% of the mean size) in rev-vdW-DF2, 0.50 (55%) in r²SCAN+rVV10, 0.35 (39%) in optB88-vdW and 0.16 (18%) in RPBE. On average rev-vdW-DF2 put the 7 from the gas 0.56 eV (77%) too low, the 5 splittings on the surface 0.29 eV (31%) too low and the 3 recombinations 0.28 eV (22%) too high. In rev-vdW-DF2, 29 differences between them of over 0.2 eV (0.87 on average) were 58% off, and 86% had the right sign. So rev-vdW-DF2 missed our pass mark (0.2 eV and 25%, with differences under 50% off and 85% right in sign). RPBE met it. Trends between faces are barely tested. No measured case had a halogen, a precursor or a large ligand, or was on Mo or a silicide.", "In all 26 whole reactions that were checked against tabulated enthalpies (of metal halides, carbonyls and RuO₄), all four methods put the way from the gaseous precursor to the film too far uphill, by a mean 1.6 to 1.9 eV a molecule (47% to 57% of the mean size). Their spread doesn't show this error, and how it's shared among the steps is unknown.", "A random 162 steps were searched again on PET-MAD alone, about three times as hard and from another seed. In rev-vdW-DF2 its top was over 0.1 eV lower (about 14% of a typical barrier) in 24, and that much higher in 11. Only 10 of the lower ones were converged saddles that lead to the products, and those were at most 0.5 eV lower.", "As a test of the program alone, VASP made r²SCAN+rVV10 single points on the same structures for 1099 steps of smaller fragments without spin. Its barriers differed from our DFT code's by a mean 0.004 eV (0.6% of their mean size), and by at most 0.03."], "outcome": "The top is a saddle that was converged on DFT's forces, with a negative curvature along its mode. DFT relaxations from its two sides gave the structures before and after it. Those could stop at 0.05 eV/Å, so either may be a shelf and no true minimum.", "top_above_the_reactants_eV": {"rev-vdW-DF2": 1.99, "r²SCAN+rVV10": 2.2, "optB88-vdW": 1.77, "RPBE": 1.51, "range": "0.69 eV, 37% of their mean size (0.43 eV without RPBE)"}, "reaction_energy_eV": {"rev-vdW-DF2": -0.87, "r²SCAN+rVV10": -0.99, "optB88-vdW": -0.9, "RPBE": -1.11, "range": "0.24 eV, 25% of their mean size (0.12 eV without RPBE)", "signs": "agree"}, "rates": {"about": "By transition-state theory, at kT/h over the highest in free energy of the top and the two sides, with no tunnelling, diffusion or count of equivalent paths. Where two fragments meet, a constant is per site, and is to be multiplied by both coverages. The adsorbate's atoms vibrate harmonically on a rigid slab, with imaginary modes and those under 50 cm⁻¹ raised to that, which understates the entropy of what is loosely bound.", "°C": [200, 300, 400], "forward": {"rev-vdW-DF2_zero_point_change_to_the_top_eV": -0.02, "rev-vdW-DF2_prefactor_over_the_top_at_300_°C_per_s": "5.4e+13", "log10_rate_constant_per_s": {"rev-vdW-DF2": [-7.3, -3.6, -1.0], "r²SCAN+rVV10": [-9.5, -5.4, -2.6], "optB88-vdW": [-4.9, -1.6, 0.7], "RPBE": [-2.1, 0.7, 2.6], "range": [7.4, 6.1, 5.2], "range_without_RPBE": [4.6, 3.8, 3.3]}}, "backward": {"rev-vdW-DF2_zero_point_change_to_the_top_eV": -0.03, "rev-vdW-DF2_prefactor_over_the_top_at_300_°C_per_s": "2.7e+13", "log10_rate_constant_per_s": {"rev-vdW-DF2": [-16.8, -11.5, -7.7], "r²SCAN+rVV10": [-20.3, -14.3, -10.2], "optB88-vdW": [-14.7, -9.8, -6.3], "RPBE": [-14.1, -9.3, -5.9], "range": [6.2, 5.0, 4.3], "range_without_RPBE": [5.6, 4.5, 3.9]}}}, "in_rev-vdW-DF2": {"apart": {"MoOCl4*": "Mo to 3 Mo and 3 Si; Cl to 2 Mo (×2); Cl to 1 Si; O to 1 Si", "SiI3*": "I to 2 Mo (×2); Si to 1 Si", "MoOCl3*": "Mo to 3 Mo and 3 Si; Cl to 2 Mo (×2); O to 1 Si", "SiClI3*": "Si to 1 Si; I to 2 Mo (×2)"}, "along_the_path": {"before": {"eV_against_the_top_on_the_structures_mesh": -0.48, "parting_Mo1–Cl2_Å": 2.35, "forming_Cl2–Si8_Å": 5.62, "bonded": "Mo to 1 Mo and 2 Si; Cl to 1 Si; O to 2 Mo; Si to 1 Si; I to 2 Mo"}, "top": {"eV_against_the_top_on_the_structures_mesh": 0.0, "parting_Mo1–Cl2_Å": 3.0, "forming_Cl2–Si8_Å": 4.66, "bonded": "Mo to 1 Mo and 2 Si; Cl to 1 Si (×2); O to 2 Mo; Si to 1 Si; I to 2 Mo"}, "after": {"eV_against_the_top_on_the_structures_mesh": -2.13, "parting_Mo1–Cl2_Å": 5.38, "forming_Cl2–Si8_Å": 2.51, "bonded": "Mo to 1 Mo and 2 Si; Cl to 2 Mo; O to 2 Mo; Si to 1 Si; I to 2 Mo"}}, "at_the_top": {"bonds_to_the_slab_Å": {"Mo1–Si(s)": [2.57, 2.72], "Mo1–Mo(s)": [2.8], "Cl2–Si(s)": [2.29], "Cl4–Si(s)": [2.38], "O6–Mo(s)": [2.07, 2.11], "Si8–Si(s)": [2.48], "I10–Mo(s)": [2.83, 2.84]}, "own_bonds_Å": {"Mo1–Cl3": 2.33, "Mo1–Cl4": 2.57, "Mo1–Cl5": 2.37, "Mo1–O6": 1.9, "I7–Si8": 2.51, "Si8–I9": 2.51, "Si8–I10": 2.68}, "bader_charge_e": -1.98, "bader_charges_e": {"Mo1": 1.43, "Cl2": -0.64, "Cl3": -0.49, "Cl4": -0.59, "Cl5": -0.53, "O6": -1.02, "I7": -0.33, "Si8": 0.79, "I9": -0.36, "I10": -0.23}, "work_function_eV": {"clean": 4.94, "with_it": 5.28}, "d_band_centre_of_the_bonded_atoms_when_clean_eV": -0.32, "largest_move_of_a_slab_atom_Å": 0.22, "wavenumbers_cm-1": "66i 19 29 36 43 52 54 68 76 78 82 87 96 98 110 113 118 155 178 182 217 218 224 306 318 322 325 347 442 569", "structure_Å": "Mo1 0.00 0.00 1.71; Cl2 1.99 -2.19 2.18; Cl3 0.59 0.45 3.92; Cl4 1.42 2.13 1.46; Cl5 -1.77 -1.32 2.57; O6 -1.06 1.15 0.64; I7 5.28 -0.51 3.06; Si8 6.61 -2.07 1.60; I9 7.00 -4.10 3.04; I10 8.99 -0.86 1.55; Mo(s) -0.33 0.21 -1.06; Si(s) 1.80 -1.05 0.21; Si(s) -0.42 -2.13 0.06; Si(s) 1.30 2.63 -0.86; Mo(s) -1.68 2.51 -0.86; Si(s) 6.56 -2.22 -0.87; Mo(s) 9.44 -2.19 -0.91; Mo(s) 8.09 0.21 -0.91"}}, "notes": ["Whatever has over nine atoms other than H is in a wider cell than the rest. Each energy is taken against its own cell's clean slab."], "doubts": ["Some of these results are doubtful; see the notes after them."], "notes_on_the_results": {"doubts": ["MoOCl3* is 0.71 eV higher in rev-vdW-DF2 in the lowest pose found with no bond past the usual limit."]}, "run_times": ["a search for a fragment's poses with the learned potential PET-MAD (96 atoms): 6,997 s on 16 vCPUs (AMD EPYC 9755).", "a search for a step's saddles with the learned potential PET-MAD (100 atoms): 12,050 s on 16 vCPUs (AMD EPYC 9755).", "rev-vdW-DF2 search for a saddle and its ends in our DFT code, with the learned potential PET-MAD choosing the steps, 2 runs (100 atoms): 1,524 to 14,767 s each on 16 vCPUs (AMD EPYC, Intel Xeon 6975P-C).", "rev-vdW-DF2 relaxation of a slab in our DFT code (90 atoms): 49 s on 16 vCPUs (AMD EPYC).", "rev-vdW-DF2 single point on a slab in our DFT code, with a search for lower electronic states, 3 runs (90 to 100 atoms): 79 to 846 s each on 16 vCPUs (AMD EPYC, Intel Xeon).", "r²SCAN+rVV10 single point on a slab in our DFT code, with a search for lower electronic states, 2 runs (90 to 100 atoms): 182 to 212 s each on 16 vCPUs (AMD EPYC).", "optB88-vdW single point on a slab in our DFT code, with a search for lower electronic states, 2 runs (90 to 100 atoms): 75 to 248 s each on 16 vCPUs (AMD EPYC, Intel Xeon).", "RPBE single point on a slab in our DFT code, with a search for lower electronic states, 2 runs (90 to 100 atoms): 61 to 86 s each on 16 vCPUs (AMD EPYC).", "searches for saddles and their ends with a learned potential, and not DFT (100 atoms): 33 s on one shared H100.", "rev-vdW-DF2 force constants of an adsorbate by finite differences in our DFT code, 2 runs (100 atoms): 1,442 to 1,466 s each on 16 vCPUs (Intel Xeon)."]}